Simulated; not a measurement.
{"title": "On β-ZrF₄(100), one Zr atom takes 1 NH₂ in exchange for the surface's halide", "sort": "ligand exchange", "process": "A model of a step in thermal atomic layer etching. Materials and reagents are varied systematically, so this pair needn't be a known or workable etch.", "surface": "β-ZrF₄(100). The reacting atom is one of the top Zr atoms, chosen for its low coordination. It starts with 6 F as neighbours, of which 1 F is terminal.", "notation": "Each energy is that of its equation's right side less the left, so it's negative where energy is released. What isn't in square brackets is a gas.", "series": [{"series": "On fluorides and fluorinated surfaces, a metal atom takes 1 NH₂ in exchange for the surface's halide", "what_changes": "the surface", "here": "β-ZrF₄(100)"}, {"series": "On β-ZrF₄(100), one Zr atom takes 1 of an anionic ligand in exchange for the surface's halide", "what_changes": "the ligand", "here": "NH₂"}, {"series": "On β-ZrF₄(100), one Zr atom takes one NH₂ after another", "what_changes": "their number", "here": 1}], "method": {"slab": "The slab was cut from the crystal, at r²SCAN+rVV10's lattice, as a stoichiometric and nonpolar one whose ending the learned potential PET-MAD chose. Both its sides were relaxed in r²SCAN+rVV10 before its lowest atoms were held. For this record DFT relaxed all but the 54 held atoms of the slab's 160 (Zr₃₂F₁₂₈), in a periodic cell of 12.59 by 12.59 Å at 75° (1.54 nm²) that is 32.5 Å high.", "dft": "Plane-wave PAW DFT in our DFT code, with a cutoff of 570 eV (around which the plane waves fade out), the Γ point alone, Gaussian smearing of 0.02 eV and a dipole correction. Each gas is one molecule in a box, at the same cutoff. Structures were converged on r²SCAN+rVV10's own forces, to 0.03 eV/Å unless a doubt says otherwise, by our optimiser, in which a learned potential only chooses the next point. Each energy is then a single point with a search for lower electronic states, magnetic ones included. The values in HSE06-D3(BJ), rev-vdW-DF2, RPBE and ωB97M-V are such single points on r²SCAN+rVV10's structures, and not those methods' own minima or saddles. RPBE has no dispersion term, so can put a state that dispersion binds, as it does a large adsorbed molecule, far too high.", "search": "Each changed surface was searched with the potential PET-MAD-S 1.6, learned from r²SCAN without spin, with D3(BJ) added, in 144 to 480 relaxations from random starts, short hot dynamics, ligands placed anew and hops of anions. Only forms in which every ligand is whole and bonded to the reacting atom, and no other metal atom has moved by over 1.6 Å, were counted. Those counts include a deeper search, from new starts and with more moves of anions, for the surface without its Zr atom and 4 F. The vacancy was also searched without the limit on moves, which gained 0.1 eV at most. Molecules' shapes and spins were searched with the learned potential OrbMol-v2. DFT relaxed the lowest one or few of each, and its own lowest is given. A lower form may exist.", "crystal": "The bulk crystal is ZrF₄ in the space group C2/c, relaxed in r²SCAN+rVV10, with a 3×3×4 mesh of k-points."}, "known_errors": ["This sort missed our check against the temperatures at which chlorosilanes and TiCl₄ begin to etch fluoride powders, which tests only an order. Over 17 cases, the energy of an atom's whole removal from one flat face in r²SCAN+rVV10 put 28 of 38 like pairs (74%) in the measured order, where the mark was 75% and chance gives 50%. Those cases rest on seven slabs, and no other ligand or sort of surface was tested.", "A search with twice the effort and another seed led DFT to a form of one of the changed surfaces over 0.1 eV lower in 11 of 46 repeated cases (by up to 1.33 eV). Those repeats were made without any deeper search. On halides, slabs with 1.5 to 2.1 times the atoms changed 12 cases' energies by 0.076 eV on average (2.1% of their mean size), and by at most 0.22. VASP, on the same structures and where it found the same total moments, changed 26 cases' energies by 0.035 eV on average (1.3% of their mean size), and by at most 0.18. A finer k-mesh changed 24 cases' energies by 0.007 eV on average (0.2% of their mean size), and by at most 0.08.", "With two or more ligands on the atom, one search alone can miss a far lower form. ", "Molecules and crystals passed our check of the changes between like cases, against measured or tabulated enthalpies, which include the vibrations that these energies lack. r²SCAN+rVV10's mean errors, with their shares of the enthalpies' mean size, were 0.17 eV (5%) for 19 sublimations of halides, 0.10 eV (9%) for 13 gaseous dimers and adducts, 0.31 eV (33%) for 9 gas reactions that each exchange two to four F for Cl (half of it from InF₃ alone) and 0.33 eV (35%) for 4 reactions that form gaseous acetylacetonates. In the first two groups its values mostly lie above the enthalpies. On r²SCAN+rVV10's structures the four shares were 4, 8, 50 and 52% in HSE06-D3(BJ); 11, 10, 39 and 46% in rev-vdW-DF2; 43, 42, 41 and 53% in RPBE; 4, 5, 35 and 24% in ωB97M-V.", "Energies are electronic ones, extrapolated to no smearing, with no zero-point, thermal or entropy terms and no spin–orbit coupling. They hold for this slab and coverage, and the slab's size wasn't varied for this case.", "These are differences between minima. No barrier was calculated, nor any decomposition of the ligands, and each gas is the one written molecule, though some would condense or form larger ones."], "values": [{"quantity": "energy to take up the last ligand from its acid", "definition": "[the starting surface] + NH₃ → [the surface with 1 NH₂ on its Zr atom and 1 F fewer] + HF", "eV": {"r²SCAN+rVV10": 0.89, "HSE06-D3(BJ)": 0.78, "rev-vdW-DF2": 0.84, "RPBE": 0.99, "ωB97M-V": 0.84}, "agreement": "The 4 methods with dispersion agree on the sign, and span 0.11 eV, or 12% of r²SCAN+rVV10's value. RPBE, without dispersion, has the same sign as r²SCAN+rVV10."}, {"quantity": "energy for the atom to leave with its ligands", "definition": "[the surface with 1 NH₂ on its Zr atom and 1 F fewer] → [the surface without its Zr atom and 4 F] + ZrF₃(NH₂)", "eV": {"r²SCAN+rVV10": 3.83, "HSE06-D3(BJ)": 3.5, "rev-vdW-DF2": 2.95, "RPBE": 0.92, "ωB97M-V": 3.87}, "agreement": "The 4 methods with dispersion agree on the sign, and span 0.92 eV, or 24% of r²SCAN+rVV10's value. RPBE, without dispersion, has the same sign as r²SCAN+rVV10."}, {"quantity": "energy for the atom to leave as its plain halide", "definition": "[the starting surface] → [the surface without its Zr atom and 4 F] + ZrF₄", "eV": {"r²SCAN+rVV10": 3.45, "HSE06-D3(BJ)": 3.1, "rev-vdW-DF2": 2.56, "RPBE": 0.65, "ωB97M-V": 3.49}, "agreement": "The 4 methods with dispersion agree on the sign, and span 0.93 eV, or 27% of r²SCAN+rVV10's value. RPBE, without dispersion, has the same sign as r²SCAN+rVV10."}, {"quantity": "energy of the whole removal from this site", "definition": "[the starting surface] + NH₃ → [the surface without its Zr atom and 4 F] + ZrF₃(NH₂) + HF", "eV": {"r²SCAN+rVV10": 4.71, "HSE06-D3(BJ)": 4.28, "rev-vdW-DF2": 3.78, "RPBE": 1.91, "ωB97M-V": 4.71}, "agreement": "The 4 methods with dispersion agree on the sign, and span 0.93 eV, or 20% of r²SCAN+rVV10's value. RPBE, without dispersion, has the same sign as r²SCAN+rVV10."}, {"quantity": "energy of the whole removal from the bulk crystal", "definition": "[one Zr atom's share of the bulk crystal] + NH₃ → ZrF₃(NH₂) + HF", "eV": {"r²SCAN+rVV10": 3.85, "HSE06-D3(BJ)": 3.46, "rev-vdW-DF2": 3.11, "RPBE": 1.63, "ωB97M-V": 3.84}, "agreement": "The 4 methods with dispersion agree on the sign, and span 0.74 eV, or 19% of r²SCAN+rVV10's value. RPBE, without dispersion, has the same sign as r²SCAN+rVV10."}], "states": {"about": "All of these are r²SCAN+rVV10's, unless a key names another method. An atom's number is its place in the cell, and a bonded neighbour is any atom within about 1.3 times the sum of the covalent radii. A slab's gap and edges are those of the whole thin slab at its k-points, surface states and underside included, so they aren't the material's own. Where a molecule has no bound empty level, its LUMO is a state of its box. The dipole is the whole cell's, and is positive where its positive end is on top. Numbers differ from state to state. Positions are those of the reacting atom, its ligands and their bonded neighbours, or of the atoms around a vacancy, with the vacuum along +z.", "each": [{"state": "the starting surface", "formula": "Zr₃₂F₁₂₈", "bonded_neighbours_Å": {"Zr25": "F143 1.87, F133 2.02, F110 2.03, F119 2.04, F124 2.05, F116 2.12"}, "bonds_that_tie_it_to_the_surface_Å": {"Zr25": [2.02, 2.03, 2.04, 2.05, 2.12]}, "bader_charges_e": {"Zr25": 2.88}, "gap_eV": {"r²SCAN+rVV10": 5.56, "HSE06-D3(BJ)": 7.06}, "band_edges_from_the_vacuum_eV": {"r²SCAN+rVV10": {"highest_filled": -10.82, "lowest_empty": -5.26}, "HSE06-D3(BJ)": {"highest_filled": -11.98, "lowest_empty": -4.92}}, "dipole_e_Å": 0.01, "positions_Å": "Zr25 15.18 11.83 17.91; F110 17.09 11.22 18.23; F116 15.98 12.85 16.23; F119 13.26 11.81 17.20; F124 15.23 10.32 16.52; F133 14.82 13.74 18.44; F143 14.66 11.03 19.52"}, {"state": "the surface with 1 NH₂ on its Zr atom and 1 F fewer", "formula": "Zr₃₂NH₂F₁₂₇", "other_starts_relaxed_by_dft_lie_higher_by_eV": [0.04, 0.36, 0.48], "bonded_neighbours_Å": {"Zr25": "F142 1.89, F132 2.02, F123 2.05, F118 2.09, F115 2.12, N160 2.20"}, "bonds_that_tie_it_to_the_surface_Å": {"Zr25": [2.02, 2.05, 2.09, 2.12]}, "ligands'_bonds_to_metal_atoms_Å": ["NH₂: N160–Zr21 2.32, N160–Zr25 2.20"], "rise_from_its_starting_place_Å": 0.01, "bader_charges_e": {"Zr25": 2.84, "N160": -1.36, "sum over the ligands": -0.56}, "gap_eV": {"r²SCAN+rVV10": 4.43, "HSE06-D3(BJ)": 5.63}, "band_edges_from_the_vacuum_eV": {"r²SCAN+rVV10": {"highest_filled": -9.45, "lowest_empty": -5.02}, "HSE06-D3(BJ)": {"highest_filled": -10.31, "lowest_empty": -4.67}}, "dipole_e_Å": 0.21, "positions_Å": "Zr21 18.59 9.65 17.97; Zr25 15.18 11.83 17.92; F115 16.10 12.87 16.31; F118 13.24 11.83 17.15; F123 15.29 10.36 16.50; F132 14.77 13.73 18.46; F142 14.52 10.84 19.38; N160 17.18 11.34 18.70; H161 17.82 12.14 18.80; H162 17.00 11.02 19.65"}, {"state": "NH₃", "formula": "NH₃", "bonded_neighbours_Å": {"H1": "N2 1.01"}, "bader_charges_e": {"H1": 0.35, "N2": -1.05}}, {"state": "HF", "formula": "HF", "bonded_neighbours_Å": {"H1": "F2 0.92"}, "bader_charges_e": {"H1": 0.72, "F2": -0.72}}, {"state": "the surface without its Zr atom and 4 F", "formula": "Zr₃₁F₁₂₄", "other_starts_relaxed_by_dft_lie_higher_by_eV": [0.0, 0.06, 0.11, 0.2], "bonded_neighbours_Å": {"F121": "Zr27 1.91", "F129": "Zr24 1.89", "F109": "Zr21 1.89", "Zr24": "F139 1.89, F129 1.89, F114 2.02, F115 2.12, F140 2.15, F120 2.17", "Zr21": "F109 1.89, F137 1.89, F138 2.05, F110 2.08, F112 2.13, F124 2.15", "Zr23": "F144 1.86, F111 2.04, F113 2.07, F116 2.07, F132 2.08, F123 2.09", "Zr26": "F89 2.03, F69 2.04, F120 2.05, F91 2.05, F67 2.09, F131 2.10, F128 2.11", "F116": "Zr23 2.07, Zr7 2.21"}, "gap_eV": {"r²SCAN+rVV10": 5.34, "HSE06-D3(BJ)": 6.87}, "dipole_e_Å": -0.05, "positions_Å": "Zr21 18.72 9.60 18.00; Zr23 11.12 11.19 16.97; Zr24 13.94 15.61 17.89; Zr26 16.74 14.57 15.05; F109 17.22 10.01 19.06; F116 12.07 10.85 15.17; F121 15.20 10.43 16.27; F129 13.27 13.93 18.42"}, {"state": "ZrF₃(NH₂)", "formula": "ZrNH₂F₃", "bonded_neighbours_Å": {"Zr1": "F2 1.91, F4 1.91, F3 1.91, N5 2.02"}, "bader_charges_e": {"Zr1": 2.67, "F2": -0.7, "F3": -0.71, "F4": -0.7, "N5": -1.34}, "homo_lumo_gap_eV": {"r²SCAN+rVV10": 5.22, "HSE06-D3(BJ)": 6.31}, "positions_Å": "Zr1 7.91 8.22 8.36; F2 7.33 9.71 7.31; F3 6.37 7.32 9.04; F4 9.01 8.69 9.85; N5 8.95 6.98 7.16; H6 8.87 6.92 6.15; H7 9.64 6.31 7.46"}, {"state": "ZrF₄", "formula": "ZrF₄", "bonded_neighbours_Å": {"Zr1": "F5 1.90, F3 1.90, F2 1.90, F4 1.90"}, "bader_charges_e": {"Zr1": 2.75, "F5": -0.69}}]}, "run_times": ["r²SCAN+rVV10 relaxation in our DFT code, with the learned potential PET-MAD choosing the steps, 15 runs (155 to 162 atoms): 52 to 181 s each on 16 vCPUs (AMD EPYC, Intel Xeon).", "r²SCAN+rVV10 single point in our DFT code, with a search for lower electronic states, 15 runs (155 to 162 atoms): 105 to 493 s each on 16 vCPUs (AMD EPYC, Intel Xeon).", "search for low forms with the learned potential PET-MAD and D3(BJ), 3 runs (155 to 162 atoms): 1,498 to 3,396 s each on 16 vCPUs (Intel Xeon).", "search for low forms with the learned potential PET-MAD and D3(BJ), 3 runs (155 to 160 atoms): 2,904 to 3,748 s each on 32 vCPUs (AMD EPYC).", "rev-vdW-DF2 single point in our DFT code, with a search for lower electronic states, 4 runs (155 to 162 atoms): 51 to 273 s each on 16 vCPUs (AMD EPYC, Intel Xeon).", "RPBE single point in our DFT code, with a search for lower electronic states, 4 runs (155 to 162 atoms): 42 to 69 s each on 16 vCPUs (AMD EPYC).", "HSE06-D3(BJ) single point in our DFT code, with a search for lower electronic states, 2 runs (155 to 160 atoms): 21 to 23 s each on one H200.", "ωB97M-V single point in our DFT code, with a search for lower electronic states (160 atoms): 59 s on one H200.", "HSE06-D3(BJ) single point in our DFT code, with a search for lower electronic states (162 atoms): 627 s on 16 vCPUs (AMD EPYC).", "a run of our DFT code that needed more memory (162 atoms): 1,161 s on 16 vCPUs (AMD EPYC).", "ωB97M-V single point in our DFT code, with a search for lower electronic states, 3 runs (155 to 162 atoms): 62 to 80 s each on one H100.", "search for a molecule's low forms with the learned potential OrbMol-v2, 4 runs (2 to 7 atoms): 11 to 19 s each on 8 vCPUs (AMD EPYC, Intel Xeon).", "r²SCAN+rVV10 relaxation of a molecule in our DFT code, with the learned potential OrbMol-v2 choosing the steps, 4 runs (2 to 7 atoms): 12 to 36 s each on 16 vCPUs (AMD EPYC, Intel Xeon).", "r²SCAN+rVV10 single point of a molecule in our DFT code, with a search for lower electronic states, 4 runs (2 to 7 atoms): 32 to 114 s each on 8 vCPUs (AMD EPYC, Intel Xeon).", "rev-vdW-DF2 single point of a molecule in our DFT code, with a search for lower electronic states, 4 runs (2 to 7 atoms): 18 to 64 s each on 8 vCPUs (AMD EPYC, Intel Xeon).", "RPBE single point of a molecule in our DFT code, with a search for lower electronic states, 4 runs (2 to 7 atoms): 9 to 35 s each on 8 vCPUs (AMD EPYC, Intel Xeon).", "HSE06-D3(BJ) single point of a molecule in our DFT code, with a search for lower electronic states, 2 runs (2 to 4 atoms): 19 to 54 s each on 8 vCPUs (AMD EPYC, Intel Xeon).", "ωB97M-V single point of a molecule in our DFT code, with a search for lower electronic states, 2 runs (2 to 4 atoms): 66 to 191 s each on 8 vCPUs (AMD EPYC, Intel Xeon).", "HSE06-D3(BJ) single point in our DFT code, with a search for lower electronic states (155 atoms): 22 s on one H100.", "HSE06-D3(BJ) single point of a molecule in our DFT code, with a search for lower electronic states (7 atoms): 108 s on 16 vCPUs (Intel Xeon).", "ωB97M-V single point of a molecule in our DFT code, with a search for lower electronic states (7 atoms): 209 s on 16 vCPUs (Intel Xeon).", "HSE06-D3(BJ) single point of a molecule in our DFT code, with a search for lower electronic states (5 atoms): 12 s on one H200.", "ωB97M-V single point of a molecule in our DFT code, with a search for lower electronic states (5 atoms): 14 s on one H200.", "r²SCAN+rVV10 single point of the bulk crystal in our DFT code, with a search for lower electronic states (30 atoms): 18 s on 16 vCPUs (AMD EPYC).", "rev-vdW-DF2 single point of the bulk crystal in our DFT code, with a search for lower electronic states (30 atoms): 11 s on 16 vCPUs (AMD EPYC).", "RPBE single point of the bulk crystal in our DFT code, with a search for lower electronic states (30 atoms): 10 s on 16 vCPUs (AMD EPYC).", "HSE06-D3(BJ) single point of the bulk crystal in our DFT code, with a search for lower electronic states (30 atoms): 23 s on one H200.", "ωB97M-V single point of the bulk crystal in our DFT code, with a search for lower electronic states (30 atoms): 36 s on one H200."]}